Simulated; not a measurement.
{"formula": "Mn3Zn2N", "space_group": "P4_132", "property": "relaxed structure and formation energy", "method": {"name": "r²SCAN", "program": "dft", "known_error": "On magnetic metals in our tests, it missed measured formation enthalpies by 0.08 eV per atom and volumes by 2% on average. Its competing phases and elements may have used any of our builds. Put on one zero, their energies agreed within 0.13 meV per atom in nine of ten, but about one magnetic run in fifty ended in another state."}, "notes": ["A learned potential took the relaxation's first steps, and DFT finished it. No distortion of lower symmetry was looked for, except any that an order of spins or orbitals brings, so the crystal may be unstable against one.", "The hull is built from a list of measured and predicted phases of these elements, in the same method. Most of those were relaxed by a learned potential and then loosely by DFT, which in a few left the potential's cell as it was.", "In our tests the cohesive energies of 22 transition metals missed by 0.4 eV per atom on average, and a compound carries its elements' errors in proportion.", "The states at the Fermi level are averaged over about 0.1 eV.", "Our list of phases has no other structure of this formula, so none was compared.", "r²SCAN can give a metal moments that are too large, or that the real one lacks, and can choose the wrong order.", "r²SCAN's large moments on Mn made several metals' volumes over 5% too large in our tests."], "caution": "Some of these results are doubtful; see the notes after them.", "structure": {"cell": {"a": 6.589}, "sites": [["Mn", "12d", 0.125, 0.2102, 0.4602], ["Zn", "8c", 0.0707, 0.0707, 0.0707], ["N", "4a", 0.375, 0.375, 0.375]], "relaxed_in": "r²SCAN", "before_relaxation": {"source": "a calculated one from the Alexandria database", "space_group": "P4_132", "cell": {"a": 6.436}, "sites": [["Mn", "12d", 0.125, 0.2058, 0.4558], ["Zn", "8c", 0.0674, 0.0674, 0.0674], ["N", "4a", 0.375, 0.375, 0.375]]}}, "values": {"formation_energy_eV_per_atom": -0.292, "energy_above_hull_meV_per_atom": 22, "cohesive_energy_eV_per_atom": 3.19, "band_gap_eV": 0.0, "states_at_fermi_level_per_eV_per_atom": 0.45, "unenhanced_sommerfeld_coefficient_mJ_per_K2_per_mol_of_atoms": 1.05, "density_g_per_cm3": 7.19, "volume_Å3_per_atom": 11.92, "magnetic_order": "antiferromagnetic", "kind_of_order_is_decided_in_this_method": false, "net_moment_μB_per_formula_unit": 0.0, "dimensions_of_bonding": 3, "is_polar": false, "nearest_neighbours_Å": {"Mn–N": 2.05, "Zn–Zn": 2.44}, "neighbours": {"Mn": "2 N at 2.05 Å (159° apart), 6 Mn (2 at 2.66 and 4 at 2.81 Å) and 6 Zn (2 at 2.71, 2 at 2.75 and 2 at 2.82 Å)", "Zn": "3 Zn at 2.44 Å and 9 Mn (3 at 2.71, 3 at 2.75 and 3 at 2.82 Å)", "N": "6 Mn at 2.05 Å"}, "lowest_mixture_of_other_formulas": [{"formula": "Mn3ZnN", "space_group": "Pm-3m", "share_of_atoms": 0.595, "formation_energy_eV_per_atom": -0.362, "structure_is_from": "the Materials Project"}, {"formula": "MnZn3", "space_group": "Pm-3m", "share_of_atoms": 0.286, "formation_energy_eV_per_atom": -0.101, "structure_is_from": "the Materials Project"}, {"formula": "Mn3N2", "space_group": "I4/mmm", "share_of_atoms": 0.119, "formation_energy_eV_per_atom": -0.585, "structure_is_from": "the Materials Project"}], "energy_above_that_mixture_meV_per_atom": 22}, "notes_on_the_results": {"notes": ["The formation energy is relative to antiferromagnetic δ-Mn (lower in r²SCAN than its usual form), hcp Zn and N₂ molecules.", "The relaxed crystal is itself among the listed phases, one built by analogy with a form of V₃Zn₂N.", "The magnetic order is undecided, since the lowest states are too close to rank with confidence.", "A non-collinear magnetic order, of which none was calculated, is likely to be lower.", "In its magnetic order, a distortion strains the crystal by up to 0.3% and shifts atoms by up to 0.04 Å, which is averaged out in the structure that is given. Before that averaging, 1/3 of Mn has 2 N at 2.03 Å and 2/3 has 2 N at 2.05 and 2.08 Å."]}, "run_times": {"relaxation_and_ground_state": ["The learned potential PET-OMat, first guess at the structure, which DFT may not use (24 atoms): 8 s on 4 vCPUs (Intel Xeon).", "r²SCAN single point, 4 runs (24 atoms): from 7 s (108 k-points, light settings) to 18 s (128 k-points, spin-polarised, light settings) on 4 vCPUs (AMD EPYC), summing to 49 s.", "r²SCAN single point, 33 runs (spin-polarised): from 6 s (24 atoms, 108 k-points, light settings) to 2.0 min (24 atoms, 500 k-points) on 16 vCPUs, summing to 15 min.", "r²SCAN relaxation, 7 runs (spin-polarised): from 33 s (24 atoms, 128 k-points, 10 steps) to 86 s (24 atoms, 128 k-points, 7 steps) on 16 vCPUs, summing to 6.9 min.", "r²SCAN single point with band energies (24 atoms, 500 k-points, bands at 150 k-points, spin-polarised): 2.2 min on 16 vCPUs (Intel Xeon).", "Together these used 6.5 vCPU-hours."]}}